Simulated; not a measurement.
{"formula": "Ag2MnI4", "space_group": "P-42m", "property": "magnetic ground state among collinear orders", "method": {"name": "r²SCAN+U+rVV10 (U = 1.7 eV on Mn)", "program": "dft", "known_error": "On oxides and halides with a U in our tests, it told rightly whether a magnet has a net moment or is an antiferromagnet in 158 of 184, missed measured ordered moments by 0.3 μB on average, and gave an order to 10 of 11 that really have none. Its competing phases and elements may have used any of our builds. Put on one zero, their energies agreed within 0.13 meV per atom in nine of ten, but about one magnetic run in fifty ended in another state."}, "notes": ["The moments are spins alone, and a site's is that within a sphere whose radius is about 0.4 of its atom's shortest bond.", "The values with spin–orbit coupling rest on a further run, with no atom moved and the spins started along c. All the others leave it out.", "In our tests on five chlorides and bromides, the gap in r²SCAN with a U was up to 1.5 eV too narrow.", "With spin–orbit coupling a gap in r²SCAN+U+rVV10 is usually too narrow, so it needn't be nearer the real one than the gap without."], "caution": "Some of these results are doubtful; see the notes after them.", "values": {"magnetic_order": "antiferromagnetic", "kind_of_order_is_decided_in_this_method": true, "net_moment_μB_per_formula_unit": 0.0, "site_moments_μB": {"Mn": [4.52, -4.52]}, "with_spin_orbit": {"sizes_of_spin_moments_μB": {"Mn": 4.52}}, "without_it_on_the_same_k_points": {"sizes_of_spin_moments_μB": {"Mn": 4.52}}, "list_of_orders": [{"order": "the ground state's order (spins opposed in all of the Mn–Mn pairs at 5.82 Å and none at 6.56 Å)", "energy_meV_per_magnetic_atom": -0.7}, {"order": "spins opposed in all of the Mn–Mn pairs at 5.82 Å and half at 6.56 Å", "energy_meV_per_magnetic_atom": -0.4}, {"order": "spins opposed in none of the Mn–Mn pairs at 5.82 Å and half at 6.56 Å", "energy_meV_per_magnetic_atom": -0.1}, {"order": "parallel spins", "energy_meV_per_magnetic_atom": 0}]}, "structure": {"cell": {"a": 6.562, "c": 5.815}, "sites": [["Ag", "2e", 0.5, 0, 0], ["Mn", "1a", 0, 0, 0], ["I", "4n", 0.2422, 0.2422, 0.2775]], "relaxed_in": "r²SCAN+U+rVV10 (U = 1.7 eV on Mn)", "starting_structure": "a calculated one from the Alexandria database"}, "ground_state": {"method": "r²SCAN+U+rVV10", "program": "dft", "energy_above_hull_meV_per_atom": 53}, "notes_on_the_results": {"notes": ["By their coarse meshes of k-points, the list's energies can be several meV off.", "The lowest orders that were compared lie within 1 meV per magnetic atom of each other, so in this method the crystal would order only below about 10 K, if at all, unless other pairs of spins couple more strongly.", "Another structure of this formula, one from OQMD in space group I-42m, lies 17 meV per atom below the crystal.", "Spins are opposed in all of the Mn–Mn pairs at 5.82 Å and in none at 6.56 Å. The spins form alternating (001) layers, 5.8 Å apart.", "This is the lowest state found from ten collinear starts. The list's distances and energies, per Mn, are from rougher runs with fewer k-points, on the structure relaxed from parallel spins. With the full k-points, and relaxed only where that promised a gain, this state lies 0.7 meV per Mn below parallel spins. Relaxing this order promised next to no gain, so its structure is the one to which the parallel start relaxed. The list leaves out further states, from +0.1 up."]}}